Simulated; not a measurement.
{"formula": "KCaInTe3", "space_group": "Cmcm", "property": "orbital make-up of the electronic states", "method": {"name": "r²SCAN+rVV10, with Löwdin's projections of the states", "program": "our DFT code", "known_error": "In our tests on 61 crystals, our DFT code and VASP agreed within 0.05 eV on a centre and 1 point on a share nine times in ten, but another choice of orbitals often changes a share by 10 to 60% of itself, and typically moves a centre by 0.1 eV, or by 0.3 for an early metal's d and 0.7 for a metal's p."}, "notes": ["Our DFT code projects the states on free atoms' orbitals, made orthogonal by Löwdin's method, and our own script averages over energy, so counts and shares are approximate.", "A shell's centre is the mean energy of the middle 80% of its filled states, over all its element's atoms, and its marks are the means around their 10% and 90% points. Its count includes its share of the bonds, so a formally empty shell has one too.", "Energies are from the valence-band top, and states are counted down to −17 eV. A shell may have gaps between its marks, so its centre is a mean and needn't be a level. Weight in a distant band can pull a mark far out, and the centre too.", "The shares of the highest filled and the lowest empty state are means over any states that are degenerate with them. Those within 0.3 eV can differ, since a flatter band nearby can outweigh that state.", "The rest of the states lies in shells that aren't named, such as most elements' outer s, or in no orbital, as between the atoms. Most metals' empty p shells aren't projected on, so their neighbours' counts and shares take in part of that weight.", "The empty d shell of Ca is projected on for the shares, and not for the counts.", "The d shell of Ca is wide enough to take in part of the neighbours' states, so its weight in the filled states can be too high.", "These states are calculated without spin–orbit coupling, which would split In 5p and Te 5p.", "The remaining notes are on the crystal's structure and ground state.", "The gap in r²SCAN+rVV10 is typically 20 to 30% too narrow, by our tests.", "With spin–orbit coupling a gap in r²SCAN+rVV10 is usually too narrow, so it needn't be nearer the real one than the gap without."], "structure": {"cell": {"a": 4.501, "b": 15.586, "c": 12.14}, "sites": [["K", "4c", 0, 0.2464, 0.25], ["Ca", "4a", 0, 0, 0], ["In", "4c", 0, 0.5397, 0.25], ["Te", "4c", 0, 0.9245, 0.25], ["Te", "8f", 0, 0.3633, 0.5615]], "relaxed_in": "r²SCAN+rVV10", "starting_structure": "a calculated one from the Open Quantum Materials Database"}, "values": {"filled_shells": {"K 3p": {"electrons_per_atom": 6.0, "centre_eV": -13.93, "lower_mark_eV": -14.0, "upper_mark_eV": -13.9}, "In 5s": {"electrons_per_atom": 1.1, "centre_eV": -5.98, "lower_mark_eV": -10.9, "upper_mark_eV": -4.5}, "In 5p": {"electrons_per_atom": 1.9, "centre_eV": null, "lower_mark_eV": null, "upper_mark_eV": -1.7}, "Te 5s": {"electrons_per_atom": 1.8, "centre_eV": -10.26, "lower_mark_eV": -11.1, "upper_mark_eV": -7.6}, "Te 5p": {"electrons_per_atom": 4.8, "centre_eV": -1.62, "lower_mark_eV": -3.6, "upper_mark_eV": -0.5}}, "shares_within_0.3_eV_of_the_valence_band_top_percent": {"Te 5p": 96, "Ca 3d": 2, "the rest": 2}, "shares_within_0.3_eV_of_the_conduction_band_bottom_percent": {"In 5s": 34, "Te 5p": 30, "In 5p": 13, "Te 5s": 8, "Ca 3d": 3, "the rest": 12}, "shares_of_the_highest_filled_state_percent": {"Te 5p": 97, "In 5p": 1, "the rest": 2}, "shares_of_the_lowest_empty_state_percent": {"In 5s": 33, "Te 5p": 25, "In 5p": 12, "Te 5s": 11, "Ca 3d": 4, "the rest": 14}}, "ground_state": {"method": "r²SCAN+rVV10", "program": "our DFT code", "energy_above_hull_meV_per_atom": 47, "magnetic_order": "none"}, "notes_on_the_results": {"notes": ["Part of In 5p lies far down, among the s bands, which pull its lower mark down to −10.4 eV, and can pull its centre too, which comes out at −4.30 eV, so neither is given as a value.", "The highest energy at which K 3p holds most of the states is −13.86 eV, and the next band begins 2.40 eV above that."]}, "run_times": {"this_property": ["Our DFT code, r²SCAN+rVV10 single point with density of states, 2 runs (12 atoms, 108 k-points, 845-point k-mesh for the density of states): 59 to 68 s each on 16 vCPUs (Intel Xeon).", "Of these, the runs added for the analysis of the shells (methods run: r²SCAN+rVV10) used 16 vCPU-minutes.", "Of these, the runs added for the analysis of the band edges (methods run: r²SCAN+rVV10) used 18 vCPU-minutes.", "A calculation may also rest on runs that weren't added for it."]}}